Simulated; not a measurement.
{"material": "amorphous Al₀.₇Y₀.₃O₁.₅ on monolayer MoTe₂", "family": "amorphous insulators on monolayer channels", "design": {"channel": "MoTe2", "host": "Al", "guest": "Y", "share": 0.3, "nitrogen": 0}, "what": "one cell of amorphous Al₀.₇Y₀.₃O₁.₅", "formula": "Al32Y14O69", "method": "Quenched from the melt with the learned potential PET-MAD, which also gave the vibrations, and relaxed with its cell in r²SCAN (our DFT code). The gap with vibrations is from one snapshot, so its difference from the gap at rest is noisy. A gap is at Γ. It passes over one filled level for every 20 anions, and up to as many empty ones that are spread over fewer than ten atoms. Our DFT code is version 0.2.0, and VASP is version 6.6.1, in our patched build r10. PET-MAD gives forces in two ways, as the gradient of its energy and by a quicker direct prediction, which needn't agree with it. This cell was quenched with the gradient, and the glasses in the method's own check against measurements with the direct forces. The optical permittivity is from r²SCAN in VASP.", "check_against_measurements": {"summary": "This method failed its check, against 20 barriers for holes by photoemission on MoS₂ and WS₂ of one or more layers. A change of insulator was 1.31 eV off (root mean square), where 0.5 was allowed and predicting no change gives 1.28. The values were 1.0 eV off, and the worst, one each of TiO₂ and ZnO, 2.5 eV. Three changes of channel on silica were 0.95 eV off, against 0.57. Six conduction edges by internal photoemission were from 0.4 eV too low to 1.4 eV too high. These figures are from before hydrogen was tethered to the anions in the melt. The channel's gap, which the barrier for electrons subtracts, is unchecked, as are the density, the permittivity and the bonds.", "properties": {}}, "caveats": ["By our own rule, a cell is partly crystallised if its cations' strongest Bragg peak is over half a perfect crystal's. Glassy ones have 0.15 to 0.4 of it, and some lie between.", "The hybrid's gaps of these glasses can miss those of real films by about 2 eV either way. Silica's is 9.9 eV against a measured 8.9 (Afanas'ev and Stesmans, 2000)."], "quench_ps": 13.8, "partly_crystallised": false, "density_g_cm3": 3.549, "optical_permittivity_zz": 2.945, "gap_ev": {"r2scan": 4.309, "hse06": 5.331, "dielectric_dependent_pbe0": 6.909, "dielectric_dependent_pbe0_with_vibrations": 6.603}, "cations": {"Al": {"anions_around": 4.188, "median_bond_angstrom": 1.779}, "Y": {"anions_around": 6.571, "median_bond_angstrom": 2.322}}, "largest_force_left_ev_angstrom": 0.036, "structure_from_learned_potential": {"lattice_angstrom": [[11.437, 0.0, 0.0], [0.0, 11.437, 0.0], [0.0, 0.0, 11.437]], "sites_fractional": [["Al", 0.7478, 0.3161, 0.8481], ["O", 0.3628, 0.8633, 0.5238], ["O", 0.5785, 0.9701, 0.2342], ["O", 0.2739, 0.6643, 0.9122], ["O", 0.4501, 0.0348, 0.6587], ["O", 0.886, 0.9705, 0.7648], ["Al", 0.4612, 0.3476, 0.8642], ["Al", 0.5666, 0.8243, 0.3039], ["O", 0.0821, 0.3545, 0.6114], ["Y", 0.1316, 0.5411, 0.5634], ["O", 0.1204, 0.4584, 0.9736], ["O", 0.0753, 0.4855, 0.3563], ["Y", 0.2979, 0.8655, 0.9336], ["Y", 0.1823, 0.8267, 0.6203], ["Y", 0.0871, 0.6826, 0.2948], ["O", 0.7313, 0.5831, 0.7241], ["O", 0.5828, 0.1497, 0.0735], ["Y", 0.247, 0.1691, 0.1513], ["O", 0.7698, 0.3238, 0.9984], ["O", 0.0552, 0.7187, 0.5263], ["Al", 0.4556, 0.8806, 0.6456], ["Al", 0.8879, 0.5407, 0.7697], ["O", 0.3598, 0.0891, 0.2869], ["O", 0.3795, 0.8138, 0.7602], ["Al", 0.5949, 0.5108, 0.7143], ["Al", 0.8146, 0.5681, 0.0626], ["O", 0.6965, 0.8272, 0.821], ["O", 0.935, 0.9488, 0.1661], ["O", 0.3835, 0.0162, 0.0618], ["O", 0.4625, 0.369, 0.0135], ["O", 0.6031, 0.868, 0.6101], ["O", 0.897, 0.6751, 0.3628], ["O", 0.2632, 0.2121, 0.6706], ["O", 0.0378, 0.164, 0.841], ["Al", 0.7206, 0.8856, 0.5109], ["Al", 0.5473, 0.6542, 0.0963], ["O", 0.1158, 0.8312, 0.8025], ["O", 0.7521, 0.0341, 0.5408], ["O", 0.8327, 0.7113, 0.1417], ["Al", 0.2077, 0.2887, 0.5502], ["Al", 0.5685, 0.5597, 0.4258], ["O", 0.5056, 0.7693, 0.0025], ["Y", 0.6723, 0.0143, 0.7374], ["O", 0.7673, 0.1679, 0.8041], ["O", 0.1612, 0.9741, 0.4942], ["O", 0.5083, 0.7012, 0.4168], ["Al", 0.0965, 0.0753, 0.4047], ["Al", 0.914, 0.1213, 0.7667], ["O", 0.257, 0.3506, 0.1874], ["O", 0.154, 0.8126, 0.1798], ["Al", 0.3674, 0.7627, 0.4072], ["Al", 0.8567, 0.8487, 0.077], ["Al", 0.8156, 0.2746, 0.1349], ["Y", 0.3503, 0.0792, 0.4765], ["O", 0.05, 0.528, 0.7589], ["Al", 0.6141, 0.8584, 0.9453], ["O", 0.4094, 0.8484, 0.2848], ["O", 0.4509, 0.2298, 0.5095], ["Al", 0.4858, 0.0985, 0.9711], ["Al", 0.7609, 0.7331, 0.722], ["Al", 0.8501, 0.1483, 0.5015], ["O", 0.1878, 0.1951, 0.433], ["Al", 0.448, 0.3765, 0.4975], ["O", 0.2167, 0.2242, 0.9705], ["O", 0.4511, 0.1918, 0.8505], ["O", 0.9111, 0.7141, 0.7599], ["O", 0.8979, 0.4916, 0.1669], ["O", 0.7089, 0.835, 0.3692], ["O", 0.8028, 0.7715, 0.5752], ["O", 0.3257, 0.4137, 0.8293], ["O", 0.4882, 0.5918, 0.7787], ["O", 0.7905, 0.1231, 0.1823], ["O", 0.8564, 0.3833, 0.751], ["O", 0.9418, 0.0954, 0.3884], ["O", 0.2545, 0.6644, 0.397], ["O", 0.7346, 0.346, 0.2431], ["Al", 0.3532, 0.6555, 0.7739], ["O", 0.9559, 0.8177, 0.968], ["Y", 0.3095, 0.4947, 0.0188], ["Y", 0.5744, 0.401, 0.1584], ["Y", 0.0697, 0.4153, 0.1535], ["O", 0.2926, 0.4141, 0.5041], ["O", 0.5512, 0.481, 0.5641], ["Y", 0.2959, 0.4948, 0.3056], ["Y", 0.0705, 0.6409, 0.9109], ["O", 0.6215, 0.7245, 0.2079], ["O", 0.66, 0.5506, 0.0641], ["O", 0.1833, 0.5741, 0.1653], ["O", 0.8839, 0.5628, 0.9276], ["O", 0.6054, 0.3765, 0.7986], ["O", 0.484, 0.4441, 0.3577], ["O", 0.439, 0.5605, 0.1538], ["O", 0.9312, 0.1807, 0.628], ["Al", 0.1574, 0.0989, 0.9079], ["Al", 0.9631, 0.8506, 0.8194], ["O", 0.9685, 0.2435, 0.1703], ["O", 0.2562, 0.6477, 0.6561], ["Y", 0.8588, 0.4531, 0.3576], ["O", 0.9134, 0.5221, 0.5615], ["Al", 0.9225, 0.3473, 0.6096], ["O", 0.5483, 0.9852, 0.8881], ["Al", 0.3593, 0.1227, 0.7463], ["Al", 0.9372, 0.098, 0.2289], ["Al", 0.088, 0.9378, 0.1443], ["Al", 0.9095, 0.6743, 0.5176], ["O", 0.1482, 0.9956, 0.0187], ["O", 0.2693, 0.0281, 0.8267], ["O", 0.8388, 0.304, 0.4821], ["O", 0.7046, 0.5705, 0.3624], ["Al", 0.7607, 0.7014, 0.2875], ["Y", 0.145, 0.3483, 0.8195], ["O", 0.1042, 0.0614, 0.2452], ["Al", 0.672, 0.0433, 0.136], ["Al", 0.4274, 0.9822, 0.2077], ["O", 0.7203, 0.9199, 0.0464]]}, "structure_after_r2scan": {"lattice_angstrom": [[11.479, -0.157, 0.126], [-0.157, 11.623, 0.163], [0.126, 0.163, 11.271]], "sites_fractional": [["Al", 0.7425, 0.3104, 0.8548], ["O", 0.3636, 0.8673, 0.5182], ["O", 0.5743, 0.9588, 0.2268], ["O", 0.2693, 0.6675, 0.9083], ["O", 0.4257, 0.0443, 0.6455], ["O", 0.897, 0.9742, 0.773], ["Al", 0.4579, 0.3294, 0.8865], ["Al", 0.565, 0.8184, 0.3024], ["O", 0.0802, 0.3573, 0.6101], ["Y", 0.1308, 0.5465, 0.5619], ["O", 0.1242, 0.4591, 0.9778], ["O", 0.0679, 0.4889, 0.3612], ["Y", 0.2688, 0.869, 0.9261], ["Y", 0.1825, 0.831, 0.6127], ["Y", 0.0873, 0.6837, 0.2915], ["O", 0.7271, 0.5762, 0.7294], ["O", 0.5829, 0.1281, 0.0591], ["Y", 0.3091, 0.2051, 0.1328], ["O", 0.7557, 0.3206, 0.0073], ["O", 0.0566, 0.723, 0.5221], ["Al", 0.451, 0.8969, 0.643], ["Al", 0.8882, 0.534, 0.7586], ["O", 0.3659, 0.08, 0.2706], ["O", 0.3735, 0.8243, 0.7583], ["Al", 0.5861, 0.5088, 0.7259], ["Al", 0.8199, 0.5718, 0.0637], ["O", 0.7096, 0.8209, 0.8183], ["O", 0.9362, 0.9523, 0.1641], ["O", 0.384, 0.9942, 0.0455], ["O", 0.449, 0.3332, 0.0433], ["O", 0.5978, 0.8859, 0.6065], ["O", 0.8973, 0.6803, 0.3655], ["O", 0.2611, 0.2356, 0.683], ["O", 0.0356, 0.1776, 0.8501], ["Al", 0.7183, 0.8868, 0.5067], ["Al", 0.5557, 0.6501, 0.0972], ["O", 0.1144, 0.8267, 0.7973], ["O", 0.7625, 0.0309, 0.5369], ["O", 0.8301, 0.7123, 0.1439], ["Al", 0.2064, 0.2933, 0.5505], ["Al", 0.5685, 0.563, 0.4358], ["O", 0.5191, 0.7588, 0.0002], ["Y", 0.6998, 0.0035, 0.7346], ["O", 0.7693, 0.1649, 0.8126], ["O", 0.1624, 0.978, 0.4837], ["O", 0.5058, 0.6995, 0.4264], ["Al", 0.1006, 0.0823, 0.3949], ["Al", 0.9175, 0.1251, 0.7772], ["O", 0.254, 0.3606, 0.1979], ["O", 0.1555, 0.8239, 0.1837], ["Al", 0.3668, 0.7591, 0.4132], ["Al", 0.8611, 0.8492, 0.0772], ["Al", 0.8068, 0.2707, 0.1427], ["Y", 0.3485, 0.0809, 0.4625], ["O", 0.0518, 0.5231, 0.7583], ["Al", 0.6218, 0.8525, 0.9403], ["O", 0.408, 0.8345, 0.2801], ["O", 0.4406, 0.2359, 0.495], ["Al", 0.4923, 0.0738, 0.9555], ["Al", 0.7633, 0.7223, 0.7239], ["Al", 0.8573, 0.1497, 0.5002], ["O", 0.1897, 0.1982, 0.4368], ["Al", 0.4434, 0.3802, 0.4995], ["O", 0.2161, 0.2224, 0.9738], ["O", 0.4456, 0.1807, 0.8524], ["O", 0.9146, 0.712, 0.7497], ["O", 0.9039, 0.4999, 0.1697], ["O", 0.7079, 0.8347, 0.3655], ["O", 0.7954, 0.7725, 0.5746], ["O", 0.3365, 0.4097, 0.848], ["O", 0.4851, 0.6014, 0.7778], ["O", 0.7861, 0.1184, 0.1857], ["O", 0.8526, 0.3777, 0.7529], ["O", 0.947, 0.101, 0.3854], ["O", 0.2515, 0.6631, 0.3987], ["O", 0.7329, 0.3461, 0.2521], ["Al", 0.3545, 0.6691, 0.7697], ["O", 0.9524, 0.8045, 0.9656], ["Y", 0.3088, 0.5084, 0.0167], ["Y", 0.5794, 0.4043, 0.1667], ["Y", 0.0705, 0.4127, 0.1623], ["O", 0.291, 0.4201, 0.5035], ["O", 0.545, 0.4777, 0.5738], ["Y", 0.3018, 0.5049, 0.3045], ["Y", 0.0668, 0.6341, 0.9056], ["O", 0.6197, 0.7128, 0.2166], ["O", 0.6658, 0.5489, 0.0665], ["O", 0.1867, 0.5793, 0.1643], ["O", 0.8828, 0.5583, 0.9228], ["O", 0.5984, 0.3749, 0.816], ["O", 0.487, 0.4532, 0.3604], ["O", 0.443, 0.5541, 0.1481], ["O", 0.9327, 0.1778, 0.6318], ["Al", 0.1506, 0.103, 0.912], ["Al", 0.963, 0.8457, 0.8172], ["O", 0.9575, 0.2501, 0.1706], ["O", 0.2579, 0.6542, 0.6526], ["Y", 0.8591, 0.4585, 0.3636], ["O", 0.9103, 0.5326, 0.5757], ["Al", 0.9247, 0.3378, 0.6157], ["O", 0.5594, 0.9731, 0.869], ["Al", 0.3488, 0.1299, 0.7417], ["Al", 0.9384, 0.1016, 0.2238], ["Al", 0.092, 0.9488, 0.1491], ["Al", 0.9094, 0.6815, 0.522], ["O", 0.1298, 0.9844, 0.0042], ["O", 0.2529, 0.0349, 0.8191], ["O", 0.8451, 0.304, 0.4855], ["O", 0.7069, 0.5717, 0.3745], ["Al", 0.7606, 0.7019, 0.2926], ["Y", 0.1509, 0.351, 0.8233], ["O", 0.1065, 0.0748, 0.2349], ["Al", 0.6739, 0.0345, 0.1309], ["Al", 0.4224, 0.9659, 0.1964], ["O", 0.7265, 0.9172, 0.0412]]}, "run_times": ["r²SCAN and HSE06 on the channel in our DFT code, 2 runs (3 to 12 atoms): 17 to 235 s each on 16 vCPUs (AMD EPYC, Intel Xeon).", "melt and quench of the film with PET-MAD, 16 runs (172 atoms): 1,478 to 4,420 s each on 4 vCPUs (AMD EPYC, Intel Xeon).", "relaxation of the sheet on the film with PET-MAD and D3, 16 runs (208 atoms): 349 to 1,325 s each on 4 vCPUs (AMD EPYC, Intel Xeon).", "r²SCAN+rVV10 relaxation of the stack in our DFT code, 16 runs (208 atoms): 93 to 242 s each on 16 vCPUs (AMD EPYC, Intel Xeon).", "melt, quench and vibrations of the glass with PET-MAD, on its energy's gradient, 6 runs (115 atoms): 2,266 to 3,329 s each on 4 vCPUs (AMD EPYC, Intel Xeon).", "r²SCAN relaxation of the glass in our DFT code, 6 runs (115 atoms): 130 to 375 s each on 16 vCPUs (Intel Xeon).", "levels of the glass in our DFT code, once with HSE06 and twice with dielectric-dependent PBE0, 6 runs (115 atoms): 246 to 623 s each on 16 vCPUs (Intel Xeon)."]}